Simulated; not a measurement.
{"formula": "Na3TcCl7", "space_group": "Cm", "property": "relaxed structure and formation energy", "method": {"name": "r²SCAN+rVV10", "program": "dft"}, "notes": ["A learned potential took the relaxation's first steps, and DFT finished it. No distortion of lower symmetry was looked for, except any that an order of spins or orbitals brings, so the crystal may be unstable against one.", "The hull is built from a list of measured and predicted phases of these elements, in the same method. Most of those were relaxed by a learned potential and then loosely by DFT, which in a few left the potential's cell as it was.", "In our tests the cohesive energies of 22 transition metals missed by 0.4 eV per atom on average, and a compound carries its elements' errors in proportion.", "The density takes Tc's mass number as 98.", "A label such as Na1 counts that element's sites, in the structure's order.", "The formation energy is relative to bcc Na, hcp Tc and Cl₂ molecules.", "Our list of phases has no other structure of this formula, so none was compared.", "Technetium has no stable isotope, so this crystal is radioactive.", "Its gap is called direct or indirect in the zone of the magnetic cell, which is twice as large as the crystal's primitive cell and folds its bands.", "Without a U, the gap in r²SCAN+rVV10 of a compound with moments on an open d shell can be several times too narrow.", "r²SCAN+rVV10 can choose the wrong magnetic order, or give one to a crystal that really has none."], "values": {"formation_energy_eV_per_atom": -1.602, "energy_above_hull_meV_per_atom": 79, "cohesive_energy_eV_per_atom": 3.35, "band_gap_eV": 2.12, "gap_is_direct": false, "least_direct_gap_eV": 2.14, "density_g_per_cm3": 2.3, "volume_Å3_per_atom": 27.25, "magnetic_order": "antiferromagnetic", "kind_of_order_is_decided_in_this_method": true, "net_moment_μB_per_formula_unit": 0.0, "dimensions_of_bonding": 3, "is_polar": true, "nearest_neighbours_Å": {"Tc–Cl": 2.35, "Na–Cl": 2.56}, "neighbours": {"Na1": "6 Cl at 2.63 to 2.98 Å", "Na2": "5 Cl at 2.56 to 2.83 Å", "Tc": "6 Cl (3 at 2.35, 2 at 2.37 and 1 at 2.42 Å) [TcCl₆ octahedron]", "Cl1": "3 Na (2 at 2.56 and 1 at 2.63 Å)", "Cl2, Cl4 and Cl5": "1 Tc at 2.35 to 2.37 Å and 2 Na at 2.73 to 2.98 Å", "Cl3": "1 Tc at 2.42 Å and 3 Na (2 at 2.72 and 1 at 2.86 Å)"}, "shortest_distances_of_other_pairs_Å": {"Na–Tc": 3.65, "Na–Na": 3.96}, "lowest_mixture_of_other_formulas": [{"formula": "Na2TcCl6", "space_group": "P2_1/c", "share_of_atoms": 0.818, "formation_energy_eV_per_atom": -1.577, "structure_is_from": "Alexandria"}, {"formula": "NaCl", "space_group": "Fm-3m", "share_of_atoms": 0.182, "formation_energy_eV_per_atom": -2.147, "structure_is_from": "the Materials Project"}], "energy_above_that_mixture_meV_per_atom": 79}, "structure": {"cell": {"a": 10.66, "b": 8.549, "c": 6.602, "beta": 94.81}, "sites": [["Na", "2a", 0, 0, 0], ["Na", "4b", 0.172, 0.2682, 0.4744], ["Tc", "2a", 0.657, 0, 0.9721], ["Cl", "2a", 0.0748, 0, 0.3899], ["Cl", "2a", 0.5316, 0, 0.2486], ["Cl", "2a", 0.7928, 0, 0.6965], ["Cl", "4b", 0.03, 0.3045, 0.8035], ["Cl", "4b", 0.2884, 0.3042, 0.1246]], "relaxed_in": "r²SCAN+rVV10", "before_relaxation": {"source": "a calculated one from the Alexandria database", "space_group": "Cm", "cell": {"a": 11.649, "b": 8.629, "c": 6.778, "beta": 93.65}, "sites": [["Na", "2a", 0, 0, 0], ["Na", "4b", 0.1865, 0.268, 0.4603], ["Tc", "2a", 0.6821, 0, 0.9633], ["Cl", "2a", 0.0983, 0, 0.3635], ["Cl", "2a", 0.5649, 0, 0.2362], ["Cl", "2a", 0.8052, 0, 0.6871], ["Cl", "4b", 0.0654, 0.3038, 0.8052], ["Cl", "4b", 0.3036, 0.3066, 0.1117]]}}, "notes_on_the_results": {"notes": ["Through its 6 Cl, Na1 shares a face with 1 Tc, and corners with 8 Na (Na–Cl–Na 107 to 135°) and 2 Tc. Through its 5 Cl, Na2 shares edges with 1 Na and 2 Tc, and corners with 5 Na (Na–Cl–Na 107 to 135°). Through its 6 Cl, Tc shares a face with 1 Na, edges with 4 Na, and corners with 2 Na."], "on_the_method": {"known_error": "On compounds with a large volume per atom in our tests, it missed measured formation enthalpies by 0.06 eV per atom and volumes by 1.7% on average. Its competing phases and elements may have used any of our builds. Put on one zero, their energies agreed within 0.13 meV per atom in nine of ten, but about one magnetic run in fifty ended in another state."}}, "run_times": {"relaxation_and_ground_state": ["The learned potential PET-MAD, first guess at the structure, which DFT may not use (11 atoms): 13 s on 4 vCPUs (Intel Xeon).", "r²SCAN+rVV10 single point, 6 runs (11 atoms): from 15 s (36 k-points, light settings) to 48 s (30 k-points, spin-polarised) on 4 vCPUs (Intel Xeon), summing to 3.2 min.", "r²SCAN+rVV10 single point, 14 runs (spin-polarised): from 9 s (11 atoms, 80 k-points, light settings) to 34 s (22 atoms, 72 k-points) on 16 vCPUs, summing to 4.5 min.", "r²SCAN+rVV10 relaxation, 3 runs (spin-polarised): from 22 s (22 atoms, 24 k-points, 2 steps) to 42 s (22 atoms, 18 k-points, 8 steps) on 16 vCPUs (Intel Xeon), summing to 93 s.", "r²SCAN+rVV10 single point with band energies, 2 runs (22 atoms, 72 k-points, spin-polarised): 29 s (bands at 38 k-points) and 84 s (bands at 46 k-points) on 16 vCPUs.", "Together these used 2.4 vCPU-hours."]}}